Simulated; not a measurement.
{"formula": "Cs2SiTe2S", "space_group": "C2/m", "property": "relaxed structure and formation energy", "method": {"name": "r²SCAN+rVV10", "program": "dft"}, "notes": ["The values with spin–orbit coupling rest on a further run, with no atom moved. All the others leave it out.", "The hull is built from a list of measured and predicted phases of these elements, in the same method. Most of those were relaxed by a learned potential and then loosely by DFT, which in a few left the potential's cell as it was.", "A label such as Cs1 counts that element's sites, in the structure's order.", "The formation energy is relative to bcc Cs, diamond Si, trigonal Te and orthorhombic S₈.", "Our list of phases has no other structure of this formula, so none was compared.", "The gap in r²SCAN+rVV10 is typically 20 to 30% too narrow, by our tests.", "With spin–orbit coupling a gap in r²SCAN+rVV10 is usually too narrow, so it needn't be nearer the real one than the gap without."], "values": {"formation_energy_eV_per_atom": -1.014, "energy_above_hull_meV_per_atom": 0, "cohesive_energy_eV_per_atom": 3.42, "band_gap_eV": 2.32, "gap_is_direct": true, "least_direct_gap_eV": 2.32, "density_g_per_cm3": 3.96, "volume_Å3_per_atom": 40.58, "magnetic_order": "none", "formation_energy_with_spin_orbit_eV_per_atom": -1.011, "band_gap_with_spin_orbit_eV": 2.21, "least_direct_gap_with_spin_orbit_eV": 2.21, "dimensions_of_bonding": 3, "is_polar": false, "nearest_neighbours_Å": {"Si–S": 2.21, "Si–Te": 2.45, "Cs–Te": 3.72}, "neighbours": {"Cs1": "5 Te at 3.72 to 3.86 Å and 2 S at 3.76 Å", "Cs2": "5 Te at 3.84 to 3.91 Å and 2 S at 3.98 Å", "Si": "2 S at 2.21 Å (95° apart) and 2 Te at 2.45 and 2.46 Å [SiS₂Te₂ tetrahedron, angles 95 to 116°]", "Te1": "1 Si at 2.46 Å and 5 Cs at 3.72 to 3.86 Å", "Te2": "1 Si at 2.45 Å and 5 Cs at 3.83 to 3.91 Å", "S": "2 Si at 2.21 Å (85° apart) and 4 Cs (2 at 3.76 and 2 at 3.98 Å)"}, "shortest_distances_of_other_pairs_Å": {"Si–Si": 2.99}, "lowest_mixture_of_other_formulas": [{"formula": "Cs2SiTe3", "space_group": "C2/m", "share_of_atoms": 0.667, "formation_energy_eV_per_atom": -0.845, "structure_is_by_analogy": true}, {"formula": "Cs2SiS3", "space_group": "C2/m", "share_of_atoms": 0.333, "formation_energy_eV_per_atom": -1.355, "structure_is_from": "the Materials Project"}], "energy_above_that_mixture_meV_per_atom": 0}, "structure": {"cell": {"a": 14.956, "b": 7.602, "c": 10.806, "beta": 127.55}, "sites": [["Cs", "4i", 0.0794, 0, 0.3371], ["Cs", "4i", 0.2755, 0, 0.1712], ["Si", "4i", 0.397, 0, 0.8333], ["Te", "4i", 0.2069, 0, 0.7638], ["Te", "4i", 0.4046, 0, 0.6128], ["S", "4g", 0, 0.2864, 0]], "relaxed_in": "r²SCAN+rVV10", "before_relaxation": {"source": "a calculated one from the Open Quantum Materials Database", "space_group": "C2/m", "cell": {"a": 15.561, "b": 7.779, "c": 11.081, "beta": 127.55}, "sites": [["Cs", "4i", 0.0798, 0, 0.3516], ["Cs", "4i", 0.2975, 0, 0.1879], ["Si", "4i", 0.3971, 0, 0.8398], ["Te", "4i", 0.2146, 0, 0.7796], ["Te", "4i", 0.3948, 0, 0.6137], ["S", "4g", 0, 0.2911, 0]]}}, "notes_on_the_results": {"notes": ["DFT reaches this structure both by itself and after a learned potential has taken the relaxation's first steps. No distortion of lower symmetry was looked for, except any that an order of spins or orbitals brings, so the crystal may be unstable against one.", "Through its 2 Te and 2 S, Si shares an edge with 1 Si. That count leaves out Cs.", "The relaxed crystal is itself among the listed phases, one from OQMD.", "No moments survive from a start with parallel spins.", "The band gap is direct, at the zone-boundary point k = (1, 0, −0.5). Here k is in the reciprocal axes of the conventional cell."], "on_the_method": {"known_error": "On compounds with a large volume per atom in our tests, it missed measured formation enthalpies by 0.06 eV per atom and volumes by 1.7% on average. Its competing phases and elements may have used any of our builds. Put on one zero, their energies agreed within 0.13 meV per atom in nine of ten, but about one magnetic run in fifty ended in another state."}}, "run_times": {"relaxation_and_ground_state": ["The learned potential PET-MAD, first guess at the structure, which DFT may not use (12 atoms): 13 s on 4 vCPUs (Intel Xeon).", "r²SCAN+rVV10 single point, 3 runs (12 atoms): from 7 s (16 k-points) to 22 s (24 k-points, spin-polarised) on 4 vCPUs, summing to 49 s.", "r²SCAN+rVV10 relaxation, 3 runs (12 atoms): from 6 s (16 k-points, 6 steps) to 7 s (24 k-points, 7 steps) on 16 vCPUs (AMD EPYC), summing to 19 s.", "r²SCAN+rVV10 single point with band energies, 2 runs (12 atoms, 24 k-points): 3 s (bands at 18 k-points) and 7 s (bands at 65 k-points) on 16 vCPUs (AMD EPYC).", "r²SCAN+rVV10 single point with band energies (12 atoms, 24 k-points, bands at 11 k-points): 10 s on 4 vCPUs (AMD EPYC).", "r²SCAN+rVV10+SOC single point with band energies, 2 runs (12 atoms, 16 k-points): 16 s (with a search for the band edges over many further k-points) and 17 s (bands at 11 k-points) on 16 vCPUs (Intel Xeon).", "Together these used 21 vCPU-minutes."]}}